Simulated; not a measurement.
{"material": "amorphous Si₈₈H₁₂ at 2.258 g/cm³", "nominal_atomic_percent": {"H": 12.0, "Si": 88.0}, "how_its_cells_were_made": "Learned potentials (NEPs) cooled 6 melts of about 109 atoms (starting temperature 2000 to 2400 K) at 4.6 to 21 K/ps, at the stated density. Of several coolings of each, the amorphous one of lowest energy was annealed by the learned potential PET-MAD. The amorphous ones were 6 from NEP89. VASP, in r²SCAN+rVV10 without spin, then relaxed each glass's atoms at 0 K. Springs hindered gas molecules from forming while it was hot. The density is an input. So fast a quench leaves far more dangling bonds than a real film has, and the composition may really crystallise or unmix.", "cell": "Number 6 of 6. One cell's values scatter about the glass's.", "atoms_in_the_cell": {"H": 12, "Si": 93}, "structure": {"method": "A learned potential's quench, last relaxed in r²SCAN+rVV10 by our DFT code.", "cubic_cell_side_angstrom": 12.45, "positions_angstrom": {"H": [[4.72, 11.34, 6.78], [4.62, 8.72, 10.45], [0.7, 8.12, 8.85], [6.17, 11.33, 9.62], [3.95, 11.08, 11.44], [7.02, 9.12, 10.46], [4.88, 9.04, 12.33], [3.55, 11.63, 8.6], [6.08, 9.69, 6.77], [2.35, 10.03, 9.91], [1.72, 11.19, 12.09], [6.52, 0.9, 7.27]], "Si": [[3.38, 7.33, 4.31], [10.49, 0.24, 11.38], [7.02, 2.87, 1.34], [11.08, 7.77, 0.79], [9.88, 10.66, 4.87], [11.58, 7.95, 6.25], [9.7, 0.47, 5.57], [2.61, 4.15, 10.81], [1.59, 0.85, 10.13], [7.79, 3.87, 11.92], [1.54, 1.9, 8.05], [6.64, 11.74, 0.29], [3.53, 10.65, 2.17], [12.27, 6.51, 11.66], [0.85, 4.51, 12.31], [5.73, 7.41, 4.55], [2.42, 4.05, 8.45], [6.98, 5.53, 3.84], [1.76, 7.91, 11.44], [12.03, 10.38, 3.77], [10.97, 5.98, 9.79], [11.68, 3.92, 6.5], [8.9, 2.95, 10.15], [10.7, 3.79, 1.62], [0.14, 2.54, 0.94], [10.14, 0.25, 1.28], [4.67, 10.48, 0.15], [11.68, 2.29, 8.1], [2.93, 8.72, 6.08], [0.24, 3.21, 4.52], [2.86, 7.12, 0.93], [8.29, 7.73, 7.34], [1.0, 5.35, 7.15], [5.35, 1.83, 7.49], [0.95, 0.51, 6.23], [0.62, 11.0, 7.41], [11.76, 1.14, 4.64], [6.5, 8.98, 2.98], [4.23, 1.64, 5.35], [11.11, 3.57, 9.94], [9.38, 4.32, 6.71], [2.15, 0.05, 2.47], [7.62, 3.73, 5.25], [0.76, 9.48, 5.68], [9.87, 7.72, 2.76], [7.94, 4.52, 8.65], [5.26, 1.86, 9.94], [12.12, 4.98, 3.12], [5.01, 6.19, 0.7], [3.37, 1.64, 1.18], [4.04, 10.71, 5.62], [4.03, 7.47, 7.77], [5.91, 0.73, 3.85], [12.14, 1.84, 11.22], [4.12, 5.17, 7.22], [9.08, 2.16, 2.3], [0.8, 10.02, 12.11], [2.46, 8.62, 2.56], [1.74, 5.3, 1.84], [7.87, 8.14, 11.21], [6.79, 7.68, 0.89], [6.66, 0.02, 10.46], [12.35, 7.03, 8.21], [10.96, 6.61, 4.45], [9.86, 9.4, 6.86], [8.26, 6.27, 2.02], [5.51, 4.49, 2.26], [3.69, 7.64, 10.06], [0.25, 9.16, 1.84], [6.14, 4.05, 10.33], [4.47, 5.58, 10.95], [5.64, 1.05, 1.54], [3.29, 1.94, 11.25], [8.79, 0.71, 9.81], [10.13, 0.47, 7.91], [2.65, 5.41, 5.41], [2.64, 3.24, 4.58], [9.73, 9.29, 12.04], [8.07, 1.59, 4.34], [11.26, 10.55, 10.81], [8.92, 6.24, 5.58], [8.73, 10.84, 1.13], [9.43, 5.31, 0.28], [5.3, 10.86, 3.69], [11.0, 10.79, 8.43], [12.22, 0.01, 2.64], [8.69, 9.67, 3.15], [6.17, 4.0, 7.08], [3.31, 3.65, 2.41], [8.67, 6.64, 9.46], [2.68, 12.43, 4.82], [6.07, 8.2, 6.79], [2.19, 11.27, 9.11]]}}, "density": {"method": "It's an input.", "g_per_cm3": 2.26}, "pressure": {"method": "The static pressure at that density, in r²SCAN+rVV10 by our DFT code.", "known_error": "It was within 1.5 GPa of VASP's in 19 films. It depends on the quench, and isn't a prediction of a deposited film's stress.", "gpa": 1.2}, "thermal_conductivity": {"method": "Calculated by the harmonic theory of Allen and Feldman, in r²SCAN+rVV10 without spin, by our plane-wave PAW DFT code. That relaxed the cell's atoms again at its volume, to 0.003 eV/Å, and found its force constants by perturbation theory, at 500 eV and the k-point (¼, ¼, ¼). They were interpolated to 4×4×4 wavevectors. The long-ranged forces of the Born charges are left out in this cell, where the filled and empty levels at that k-point, which may be a defect's, lie within 0.5 eV, and the levels there are smeared by 0.05 eV. A mode's diffusivity sums its couplings to the others by the heat flux, and we gave that sum's delta function a Gaussian's standard deviation of 1.2 meV, which is four spacings of the lower half of the modes. The modes have Bose–Einstein statistics, and the structure is frozen at every temperature. Anharmonicity, the long free paths of sound waves, any electrons' heat and a film's interfaces are left out.", "known_error": "It failed its check, and can read far too low. For 17 films of silicon nitride, silicon and carbon at room temperature, it gave a median 0.7 of the measured value, and 0.4 to 1.0 for eight in ten. It told them apart no better than one constant does. Hydrogenated silicon came out at a third of the measured value, and a bulk diamond-like carbon at under a tenth. Three carbon films read 0.8 to 1.5 at room temperature, and 0.4 to 0.9 at 100 K.", "cautions": ["Some of these results are doubtful; see the notes after them."], "at_300_k_w_per_m_k": 0.667, "along_x_y_and_z_at_300_k_w_per_m_k": [0.704, 0.604, 0.692], "by_temperature_w_per_m_k": {"100 K": 0.411, "150 K": 0.532, "200 K": 0.601, "250 K": 0.641, "300 K": 0.667, "400 K": 0.695, "500 K": 0.709, "600 K": 0.717}, "notes_on_the_results": {"cautions": ["In this cell, halving or doubling the Gaussian changes the value at 100 K by 15%."]}}, "run_times": ["r²SCAN+rVV10 relaxation, perturbation theory and Allen–Feldman sums in our DFT code (105 atoms): 2,017 s on 16 vCPUs (AMD EPYC)."]}